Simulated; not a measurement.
{"formula": "CdFePa2O8", "space_group": "I-4", "property": "band gap", "method": {"name": "HSE06, without phonons or spin–orbit coupling, but for the values that name the coupling", "program": "dft", "known_error": "In our tests on 44 magnetic insulators of 3d metals, HSE06 missed the measured gap, mostly an edge of absorption, by 0.7 eV on average, and was usually too wide."}, "notes": ["Whether the gap is direct is judged in the zone of the magnetic cell, which is twice as large as the crystal's primitive cell and folds its bands.", "That is with the moments along c, and is only an estimate, since a magnet's band edges may be other states in the two methods.", "The remaining notes are on the crystal's structure and ground state.", "Few compounds of Pa have been made, so a missing competing phase is likelier than usual.", "r²SCAN can choose the wrong magnetic order, or give one to a crystal that really has none."], "structure": {"cell": {"a": 5.32, "c": 10.865}, "sites": [["Cd", "2a", 0, 0, 0], ["Fe", "2c", 0, 0.5, 0.25], ["Pa", "2b", 0, 0, 0.5], ["Pa", "2d", 0, 0.5, 0.75], ["O", "8g", 0.1778, 0.2547, 0.325], ["O", "8g", 0.1843, 0.31, 0.588]], "relaxed_in": "r²SCAN", "starting_structure": "a calculated one from the Alexandria database"}, "values": {"band_gap_eV": 1.75, "gap_type": "indirect", "least_direct_gap_eV": 1.8, "band_gap_with_spin_orbit_eV": 1.64}, "ground_state": {"method": "r²SCAN", "program": "dft", "energy_above_hull_meV_per_atom": 91, "band_gap_eV": 0.88, "band_gap_with_spin_orbit_eV": 0.77, "magnetic_order": "antiferromagnetic"}, "notes_on_the_results": {"notes": ["The gap with spin–orbit coupling is HSE06's, less the 0.11 eV that the coupling takes from the gap in r²SCAN on this structure."]}, "run_times": {"this_property": ["HSE06 single point with band energies (24 atoms, 24 k-points, bands at 8 k-points, spin-polarised): 8.1 min on 16 vCPUs (AMD EPYC)."]}}